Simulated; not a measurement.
{"formula": "SbAsSe3", "space_group": "Pnma", "property": "point defect", "of": {"defect": "Sn on Sb's site"}, "method": {"name": "DD-RSH-CAM supercell at one k-point, with the atoms held where r²SCAN+rVV10 left them after a search in PBEsol, and corrected for its size", "program": "VASP 6.6.1, with our DFT code for the band gap and the permittivities, and pydefect 0.10.1 for the correction", "known_error": "Seventeen donors' levels were 0.19 eV from measured ones on average, but the six deeper than 0.1 eV were 0.4 off and the worst 1.7."}, "notes": ["Charges from +1 to −1 were calculated, in a supercell of 60 atoms whose images lie 9.6 Å apart. There, at one mean-value k-point, away from Γ, VASP relaxed nine defect structures with PBEsol, and then, with r²SCAN+rVV10, the best at each charge that the defect held. A relaxation stops, often at its first step in the second functional, once it is predicted to gain under 4 meV more in the first or 8 meV in the second, and that gain is counted. One that runs out of steps may have up to 50 meV left. The size correction (after Kumagai and Oba) uses a static permittivity of 23 to 132 by axis.", "VASP then ran DD-RSH-CAM on four of the defect's structures and on the perfect cell, with the atoms held. Those are the states that were stable in r²SCAN or might become so, and the hybrid hasn't tested any other charge. The valence-band top is the perfect cell's highest level, moved by r²SCAN's step from its k-point to the true top, and the gap of 0.8 eV is DD-RSH-CAM's by our DFT code. These values leave out spin–orbit coupling, which narrows the ground state's gap by 0.03 eV. DD-RSH-CAM's share of exact exchange falls from 100% at short range to 6% at long range, which is the inverse of the crystal's electronic permittivity, and is half way between at 0.4 Å.", "Only the nearest neighbours are listed, so longer bonds may be left out.", "The remaining notes are on the crystal's structure and ground state.", "Without spin–orbit coupling, a narrow gap in r²SCAN+rVV10 of a compound of Sb, Te, Hg or Tl can be too wide as well as too narrow."], "values": {"host_band_gap_eV": 0.84, "stable_charges": [1, -1], "transition_levels": [{"charges": "+1/-1", "above_valence_band_eV": 0.26, "below_conduction_band_eV": 0.58}]}, "structure": {"cell": {"a": 9.62, "b": 3.872, "c": 13.866}, "sites": [["Sb", "4c", 0.0293, 0.25, 0.1361], ["As", "4c", 0.1468, 0.25, 0.555], ["Se", "4c", 0.1656, 0.25, 0.9725], ["Se", "4c", 0.2991, 0.25, 0.7099], ["Se", "4c", 0.5023, 0.25, 0.1199]], "relaxed_in": "r²SCAN+rVV10", "starting_structure": "a calculated one from the Alexandria database"}, "ground_state": {"method": "r²SCAN+rVV10", "program": "our DFT code", "energy_above_hull_meV_per_atom": 14, "magnetic_order": "none"}, "notes_on_the_results": {"notes": ["As the Fermi level rises through the gap, the defect's charge goes from +1 to −1. (+1/−1) lies 0.26 eV above the valence-band top and 0.58 eV below the conduction-band bottom. It takes more than one electron at once (negative U), and there the charge 0 lies 0.12 eV higher.", "Counting from the valence-band top, the study from r²SCAN+rVV10's energies, in HSE06's gap of 0.9 eV, has (0/−1) shallow, under 0.01 eV from the valence-band top by a hydrogen-like model.", "At a charge of −1, it has 6 Se at 2.76 to 3.29 Å, where Sb had 6 Se at 2.62 to 3.39 Å. At a charge of +1, it has 5 Se at 2.55 to 2.78 Å, where Sb had 5 Se at 2.62 to 3.09 Å, and lies 0.6 Å off the site."]}, "run_times": {"this_property": ["Our DFT code, r²SCAN DFPT permittivity and Born charges with their ground state (20 atoms, 72 k-points, further k-points of its own for the field's response): 28 min on 4 vCPUs (Intel Xeon Platinum 8259CL).", "Our DFT code, RPA@r²SCAN dielectric matrix at one q-point with its ground state (20 atoms, 2 k-points, 2,154 empty bands, 100 eV screening cutoff): 3.6 min on 16 vCPUs (Intel Xeon).", "Our DFT code, DD-RSH-CAM single point (20 atoms, 32 k-points): 5.6 min on 32 vCPUs (Intel Xeon).", "Our DFT code, DD-RSH-CAM's screened stand-in single point with band energies (20 atoms, 32 k-points, bands at 9 k-points): 4.2 min on 32 vCPUs (AMD EPYC).", "Our DFT code, r²SCAN single point, 2 runs (20 atoms): 14 s (20 k-points) and 42 s (72 k-points) on 4 vCPUs.", "Our DFT code, r²SCAN single point with band energies (20 atoms, 48 k-points, bands at 75 k-points): 3 s on one H100 GPU.", "Our DFT code, r²SCAN single point with band energies, 4 runs (20 atoms, 48 k-points): from 17 s (bands at 17 k-points) to 67 s (bands at 24 k-points) on 4 vCPUs, summing to 2.1 min.", "Our DFT code, HSE06 single point with band energies (20 atoms, 32 k-points, bands at 9 k-points): 10 min on 32 vCPUs (Intel Xeon).", "Our DFT code, r²SCAN single point with band energies (20 atoms, 48 k-points, bands at 4 k-points): 35 s on 4 vCPUs (Intel Xeon 6975P-C).", "Our DFT code, r²SCAN DFPT Γ-point phonons, permittivity and Born charges with their ground state (20 atoms, 72 k-points, further k-points of its own for the field's response): 14 s on one H100 GPU.", "pydefect, finite-size charge corrections, 10 runs: 2 to 4 s each on 4 vCPUs (AMD EPYC), summing to 26 s.", "Its runs, timed or not, include those on the perfect crystal, and the semilocal search for the defect's structures."]}}